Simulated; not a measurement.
{"series": "Quadrupole couplings: split H₂ molecules in amorphous In–Zn oxide (In:Zn = 5:1)", "what_changes": "the site", "about": "These values are gathered from the members' own records, and the series may have further members that aren't given here. A pair of members is compared in the methods that have both. The methods disagree on it if two put it in opposite orders, each by more than any stated margin, and it's otherwise too close to tell if one is within that margin. Signs are counted likewise. A percentage is null where the mean size is within the margin. Agreement between methods doesn't show that they're right.", "quantities": [{"quantity": "the size of ²H's C_Q at a hydroxyl's H at charge 0, in MHz", "methods_and_checks": ["Plane-wave PAW DFT in VASP 6.6.1, with the potentials In_d, Ga_d_GW, Zn, O and H, at 450 eV, in a periodic amorphous cell of about 72 metal atoms, made self-consistent at the one k-point (¼, ¼, ¼). Each run begins with a rough one in PBEsol, which in a charged cell gives a BRMIX warning, as it starts from neutral atoms. Every run is a single point at a structure that r²SCAN relaxed in our DFT code, in a cell that a learned potential had quenched. A defect's structure is a minimum from a search about one site. It needn't be the lowest there, nor its charge the stable one. The cell has one defect for about 100 O, and a uniform background cancels any charge. Its O are matched to the perfect film's by the least movement, which also names any vacant site, and a distance from the defect is from the nearest of that site and its H. r²SCAN and LAK are meta-GGAs, and HSE06 is a screened hybrid. A quadrupole coupling, as NMR sees it, is C_Q = eQV_zz/h, where V_zz is the largest principal value in size of the electric field gradient at the nucleus, with the atoms at rest and no spin. η is that tensor's asymmetry, from 0 to 1, and near 1 the sign of C_Q means little. Q is 2.85783 for ²H, −25.58 for ¹⁷O, 772 for ¹¹⁵In, 107 for ⁷¹Ga and 122 for ⁶⁷Zn, in mb (Pyykkö, Mol. Phys. 116, 1328, 2018), the last good to 8%. The cores are frozen, so their polarisation is left out. The atoms described are any H, any hydroxyl's O, the nearest metal to any H on metal and, where electrons are trapped, the nearby metal or pair of metals whose spheres gain most s electrons in r²SCAN. Beside an H, those must also match the metals that hold the electrons in our DFT code. If that leaves no O or no metal, the most changed one is added, which is that within 4 Å whose 1s level the defect moves most, up or down. In, Ga and Zn count as bonded to O within 2.65, 2.35 and 2.5 Å, and to H within 2.45, 2.2 and 2.25, and H to O within 1.3. Against PySCF's r²SCAN with all electrons in 11 small molecules, the gradients at In, Ga and Zn were on average 10 to 12% too small with the usual potentials, and 2 to 4% with semicore ones, which free the next s and p shells. With either they were about 4% too small at O, and 3% too large at H. In four cells of amorphous InGaZnO₄, semicore potentials raised In's by 10%, Ga's by 9% and Zn's by 4%. No value here is corrected for that. In five defects' cells with the usual potentials, a cutoff of 600 eV or four k-points moved an element's in r²SCAN by under 1% on average. No larger cell was tried, and no second code has repeated a film. Against seven measured couplings of Zn, Ga and O in crystalline oxides and hydroxides, r²SCAN's median miss was 20%, which misses our bar of 15%, LAK's 20% and HSE06's 18%. r²SCAN's were 20 to 26% too small at three Ga, 43% at the one Zn, and up to 17% too large at three O. With semicore potentials, which we tried afterwards, its median miss was 18%. We found none at In or H, or in a film."], "members": [{"member": "cell 1, site 146, H 174 (In3)", "r²SCAN": 0.29, "LAK": 0.291, "HSE06": 0.291}, {"member": "cell 3, site 105, H 174 (In2Zn)", "r²SCAN": 0.229, "LAK": 0.225, "HSE06": 0.231}], "agreement": {"margin": 0.002, "all methods": {"on_each_member's_sign": {"agree": 2, "disagree": 0}, "on_each_pair's_order": {"agree": 1, "disagree": 0}}, "LAK against r²SCAN": {"on_each_member's_sign": {"agree": 2, "disagree": 0}, "on_each_pair's_order": {"agree": 1, "disagree": 0}, "mean_difference": -0.0015, "mean_absolute_difference_as_percent_of_the_mean_size": 1.0, "mean_absolute_difference_in_changes_between_members_as_percent_of_their_mean_size": 8.2}, "HSE06 against r²SCAN": {"on_each_member's_sign": {"agree": 2, "disagree": 0}, "on_each_pair's_order": {"agree": 1, "disagree": 0}, "mean_difference": 0.0015, "mean_absolute_difference_as_percent_of_the_mean_size": 0.6, "mean_absolute_difference_in_changes_between_members_as_percent_of_their_mean_size": 1.6}}}, {"quantity": "the size of ²H's C_Q at an H on metal at charge 0, in MHz", "methods_and_checks": ["Plane-wave PAW DFT in VASP 6.6.1, with the potentials In_d, Ga_d_GW, Zn, O and H, at 450 eV, in a periodic amorphous cell of about 72 metal atoms, made self-consistent at the one k-point (¼, ¼, ¼). Each run begins with a rough one in PBEsol, which in a charged cell gives a BRMIX warning, as it starts from neutral atoms. Every run is a single point at a structure that r²SCAN relaxed in our DFT code, in a cell that a learned potential had quenched. A defect's structure is a minimum from a search about one site. It needn't be the lowest there, nor its charge the stable one. The cell has one defect for about 100 O, and a uniform background cancels any charge. Its O are matched to the perfect film's by the least movement, which also names any vacant site, and a distance from the defect is from the nearest of that site and its H. r²SCAN and LAK are meta-GGAs, and HSE06 is a screened hybrid. A quadrupole coupling, as NMR sees it, is C_Q = eQV_zz/h, where V_zz is the largest principal value in size of the electric field gradient at the nucleus, with the atoms at rest and no spin. η is that tensor's asymmetry, from 0 to 1, and near 1 the sign of C_Q means little. Q is 2.85783 for ²H, −25.58 for ¹⁷O, 772 for ¹¹⁵In, 107 for ⁷¹Ga and 122 for ⁶⁷Zn, in mb (Pyykkö, Mol. Phys. 116, 1328, 2018), the last good to 8%. The cores are frozen, so their polarisation is left out. The atoms described are any H, any hydroxyl's O, the nearest metal to any H on metal and, where electrons are trapped, the nearby metal or pair of metals whose spheres gain most s electrons in r²SCAN. Beside an H, those must also match the metals that hold the electrons in our DFT code. If that leaves no O or no metal, the most changed one is added, which is that within 4 Å whose 1s level the defect moves most, up or down. In, Ga and Zn count as bonded to O within 2.65, 2.35 and 2.5 Å, and to H within 2.45, 2.2 and 2.25, and H to O within 1.3. Against PySCF's r²SCAN with all electrons in 11 small molecules, the gradients at In, Ga and Zn were on average 10 to 12% too small with the usual potentials, and 2 to 4% with semicore ones, which free the next s and p shells. With either they were about 4% too small at O, and 3% too large at H. In four cells of amorphous InGaZnO₄, semicore potentials raised In's by 10%, Ga's by 9% and Zn's by 4%. No value here is corrected for that. In five defects' cells with the usual potentials, a cutoff of 600 eV or four k-points moved an element's in r²SCAN by under 1% on average. No larger cell was tried, and no second code has repeated a film. Against seven measured couplings of Zn, Ga and O in crystalline oxides and hydroxides, r²SCAN's median miss was 20%, which misses our bar of 15%, LAK's 20% and HSE06's 18%. r²SCAN's were 20 to 26% too small at three Ga, 43% at the one Zn, and up to 17% too large at three O. With semicore potentials, which we tried afterwards, its median miss was 18%. We found none at In or H, or in a film."], "members": [{"member": "cell 1, site 146, H 175 (In)", "r²SCAN": 0.044, "LAK": 0.046, "HSE06": 0.045}, {"member": "cell 3, site 105, H 175 (In)", "r²SCAN": 0.043, "LAK": 0.045, "HSE06": 0.043}], "agreement": {"margin": 0.002, "all methods": {"on_each_member's_sign": {"agree": 2, "disagree": 0}, "on_each_pair's_order": {"agree": 0, "disagree": 0, "too_close_to_tell": 1}}, "LAK against r²SCAN": {"on_each_member's_sign": {"agree": 2, "disagree": 0}, "on_each_pair's_order": {"agree": 0, "disagree": 0, "too_close_to_tell": 1}, "mean_difference": 0.002, "mean_absolute_difference_as_percent_of_the_mean_size": 4.6, "mean_absolute_difference_in_changes_between_members_as_percent_of_their_mean_size": null}, "HSE06 against r²SCAN": {"on_each_member's_sign": {"agree": 2, "disagree": 0}, "on_each_pair's_order": {"agree": 0, "disagree": 0, "too_close_to_tell": 1}, "mean_difference": 0.0005, "mean_absolute_difference_as_percent_of_the_mean_size": 1.1, "mean_absolute_difference_in_changes_between_members_as_percent_of_their_mean_size": null}}}, {"quantity": "the size of ¹¹⁵In's C_Q at the nearest metal to an H on metal at charge 0, in MHz", "methods_and_checks": ["Plane-wave PAW DFT in VASP 6.6.1, with the potentials In_d, Ga_d_GW, Zn, O and H, at 450 eV, in a periodic amorphous cell of about 72 metal atoms, made self-consistent at the one k-point (¼, ¼, ¼). Each run begins with a rough one in PBEsol, which in a charged cell gives a BRMIX warning, as it starts from neutral atoms. Every run is a single point at a structure that r²SCAN relaxed in our DFT code, in a cell that a learned potential had quenched. A defect's structure is a minimum from a search about one site. It needn't be the lowest there, nor its charge the stable one. The cell has one defect for about 100 O, and a uniform background cancels any charge. Its O are matched to the perfect film's by the least movement, which also names any vacant site, and a distance from the defect is from the nearest of that site and its H. r²SCAN and LAK are meta-GGAs, and HSE06 is a screened hybrid. A quadrupole coupling, as NMR sees it, is C_Q = eQV_zz/h, where V_zz is the largest principal value in size of the electric field gradient at the nucleus, with the atoms at rest and no spin. η is that tensor's asymmetry, from 0 to 1, and near 1 the sign of C_Q means little. Q is 2.85783 for ²H, −25.58 for ¹⁷O, 772 for ¹¹⁵In, 107 for ⁷¹Ga and 122 for ⁶⁷Zn, in mb (Pyykkö, Mol. Phys. 116, 1328, 2018), the last good to 8%. The cores are frozen, so their polarisation is left out. The atoms described are any H, any hydroxyl's O, the nearest metal to any H on metal and, where electrons are trapped, the nearby metal or pair of metals whose spheres gain most s electrons in r²SCAN. Beside an H, those must also match the metals that hold the electrons in our DFT code. If that leaves no O or no metal, the most changed one is added, which is that within 4 Å whose 1s level the defect moves most, up or down. In, Ga and Zn count as bonded to O within 2.65, 2.35 and 2.5 Å, and to H within 2.45, 2.2 and 2.25, and H to O within 1.3. Against PySCF's r²SCAN with all electrons in 11 small molecules, the gradients at In, Ga and Zn were on average 10 to 12% too small with the usual potentials, and 2 to 4% with semicore ones, which free the next s and p shells. With either they were about 4% too small at O, and 3% too large at H. In four cells of amorphous InGaZnO₄, semicore potentials raised In's by 10%, Ga's by 9% and Zn's by 4%. No value here is corrected for that. In five defects' cells with the usual potentials, a cutoff of 600 eV or four k-points moved an element's in r²SCAN by under 1% on average. No larger cell was tried, and no second code has repeated a film. Against seven measured couplings of Zn, Ga and O in crystalline oxides and hydroxides, r²SCAN's median miss was 20%, which misses our bar of 15%, LAK's 20% and HSE06's 18%. r²SCAN's were 20 to 26% too small at three Ga, 43% at the one Zn, and up to 17% too large at three O. With semicore potentials, which we tried afterwards, its median miss was 18%. We found none at In or H, or in a film."], "members": [{"member": "cell 1, site 146, In 44 (4 O and 1 H)", "r²SCAN": 268.0, "LAK": 266.0, "HSE06": 281.0}, {"member": "cell 3, site 105, In 44 (4 O and 1 H)", "r²SCAN": 236.0, "LAK": 233.0, "HSE06": 250.0}], "agreement": {"margin": 2.0, "all methods": {"on_each_member's_sign": {"agree": 2, "disagree": 0}, "on_each_pair's_order": {"agree": 1, "disagree": 0}}, "LAK against r²SCAN": {"on_each_member's_sign": {"agree": 2, "disagree": 0}, "on_each_pair's_order": {"agree": 1, "disagree": 0}, "mean_difference": -2.5, "mean_absolute_difference_as_percent_of_the_mean_size": 1.0, "mean_absolute_difference_in_changes_between_members_as_percent_of_their_mean_size": 3.1}, "HSE06 against r²SCAN": {"on_each_member's_sign": {"agree": 2, "disagree": 0}, "on_each_pair's_order": {"agree": 1, "disagree": 0}, "mean_difference": 13.5, "mean_absolute_difference_as_percent_of_the_mean_size": 5.4, "mean_absolute_difference_in_changes_between_members_as_percent_of_their_mean_size": 3.1}}}, {"quantity": "the size of ¹⁷O's C_Q at a hydroxyl's O at charge 0, in MHz", "methods_and_checks": ["Plane-wave PAW DFT in VASP 6.6.1, with the potentials In_d, Ga_d_GW, Zn, O and H, at 450 eV, in a periodic amorphous cell of about 72 metal atoms, made self-consistent at the one k-point (¼, ¼, ¼). Each run begins with a rough one in PBEsol, which in a charged cell gives a BRMIX warning, as it starts from neutral atoms. Every run is a single point at a structure that r²SCAN relaxed in our DFT code, in a cell that a learned potential had quenched. A defect's structure is a minimum from a search about one site. It needn't be the lowest there, nor its charge the stable one. The cell has one defect for about 100 O, and a uniform background cancels any charge. Its O are matched to the perfect film's by the least movement, which also names any vacant site, and a distance from the defect is from the nearest of that site and its H. r²SCAN and LAK are meta-GGAs, and HSE06 is a screened hybrid. A quadrupole coupling, as NMR sees it, is C_Q = eQV_zz/h, where V_zz is the largest principal value in size of the electric field gradient at the nucleus, with the atoms at rest and no spin. η is that tensor's asymmetry, from 0 to 1, and near 1 the sign of C_Q means little. Q is 2.85783 for ²H, −25.58 for ¹⁷O, 772 for ¹¹⁵In, 107 for ⁷¹Ga and 122 for ⁶⁷Zn, in mb (Pyykkö, Mol. Phys. 116, 1328, 2018), the last good to 8%. The cores are frozen, so their polarisation is left out. The atoms described are any H, any hydroxyl's O, the nearest metal to any H on metal and, where electrons are trapped, the nearby metal or pair of metals whose spheres gain most s electrons in r²SCAN. Beside an H, those must also match the metals that hold the electrons in our DFT code. If that leaves no O or no metal, the most changed one is added, which is that within 4 Å whose 1s level the defect moves most, up or down. In, Ga and Zn count as bonded to O within 2.65, 2.35 and 2.5 Å, and to H within 2.45, 2.2 and 2.25, and H to O within 1.3. Against PySCF's r²SCAN with all electrons in 11 small molecules, the gradients at In, Ga and Zn were on average 10 to 12% too small with the usual potentials, and 2 to 4% with semicore ones, which free the next s and p shells. With either they were about 4% too small at O, and 3% too large at H. In four cells of amorphous InGaZnO₄, semicore potentials raised In's by 10%, Ga's by 9% and Zn's by 4%. No value here is corrected for that. In five defects' cells with the usual potentials, a cutoff of 600 eV or four k-points moved an element's in r²SCAN by under 1% on average. No larger cell was tried, and no second code has repeated a film. Against seven measured couplings of Zn, Ga and O in crystalline oxides and hydroxides, r²SCAN's median miss was 20%, which misses our bar of 15%, LAK's 20% and HSE06's 18%. r²SCAN's were 20 to 26% too small at three Ga, 43% at the one Zn, and up to 17% too large at three O. With semicore potentials, which we tried afterwards, its median miss was 18%. We found none at In or H, or in a film."], "members": [{"member": "cell 1, site 146, O 146 (In3)", "r²SCAN": 6.29, "LAK": 6.48, "HSE06": 6.31}, {"member": "cell 3, site 105, O 105 (In2Zn)", "r²SCAN": 4.33, "LAK": 4.6, "HSE06": 4.31}], "agreement": {"margin": 0.02, "all methods": {"on_each_member's_sign": {"agree": 2, "disagree": 0}, "on_each_pair's_order": {"agree": 1, "disagree": 0}}, "LAK against r²SCAN": {"on_each_member's_sign": {"agree": 2, "disagree": 0}, "on_each_pair's_order": {"agree": 1, "disagree": 0}, "mean_difference": 0.23, "mean_absolute_difference_as_percent_of_the_mean_size": 4.3, "mean_absolute_difference_in_changes_between_members_as_percent_of_their_mean_size": 4.1}, "HSE06 against r²SCAN": {"on_each_member's_sign": {"agree": 2, "disagree": 0}, "on_each_pair's_order": {"agree": 1, "disagree": 0}, "mean_difference": 0.0, "mean_absolute_difference_as_percent_of_the_mean_size": 0.4, "mean_absolute_difference_in_changes_between_members_as_percent_of_their_mean_size": 2.0}}}]}